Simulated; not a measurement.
{"formula": "K3AgNi2F9", "space_group": "C2/m", "property": "band gap", "method": {"name": "HSE06, without phonons or spin–orbit coupling", "program": "dft", "known_error": "In our tests on 44 magnetic insulators of 3d metals, HSE06 missed the measured gap, mostly an edge of absorption, by 0.7 eV on average, and was usually too wide."}, "notes": ["Whether the gap is direct is judged in the zone of the magnetic cell, which is twice as large as the crystal's primitive cell and folds its bands.", "The remaining notes are on the crystal's structure and ground state.", "r²SCAN+U can choose the wrong magnetic order, or give one to a crystal that really has none."], "caution": "The crystal's structure or ground state is in some doubt; see the notes after the results.", "values": {"band_gap_eV": 2.01, "gap_type": "indirect, but nearly direct", "least_direct_gap_eV": 2.02, "sizes_of_the_largest_moments_within_atomic_spheres_μB": {"Ni": 1.71, "Ag": 0.59}}, "structure": {"cell": {"a": 10.157, "b": 5.735, "c": 7.197, "beta": 92.58}, "sites": [["K", "2a", 0, 0, 0], ["K", "4i", 0.3283, 0, 0.672], ["Ag", "2c", 0, 0, 0.5], ["Ni", "4i", 0.3382, 0, 0.1554], ["F", "2b", 0, 0.5, 0], ["F", "4e", 0.25, 0.25, 0], ["F", "4i", 0.1931, 0, 0.3229], ["F", "8j", 0.0732, 0.2575, 0.6872]], "relaxed_in": "r²SCAN+U (U = 2.4 eV on Ni)", "starting_structure": "a calculated one from the Alexandria database"}, "ground_state": {"method": "r²SCAN+U", "program": "dft", "energy_above_hull_meV_per_atom": 15, "band_gap_eV": 0.64, "magnetic_order": "antiferromagnetic"}, "notes_on_the_results": {"notes": ["The remaining notes are on the crystal's structure and ground state.", "The crystal's relaxation began in space group P-3m1 with 15 atoms in the primitive cell, and didn't keep that symmetry.", "Against the structure on which the magnetic orders were first compared, the lowest one's relaxation strains the crystal by up to 3.0% and shifts atoms by up to 0.18 Å."]}, "run_times": {"this_property": ["HSE06 single point with band energies (30 atoms, 18 k-points, bands at 8 k-points, spin-polarised): 1.7 min on 16 vCPUs (Intel Xeon)."]}}